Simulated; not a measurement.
{"series": "Loss of PMe3 from Al(PMe3)Z3 as a neutral molecule, in the gas", "what_changes": "the ligand Z, which stays", "about": "These values are gathered from the members' own records, and the series may have further members that aren't given here. A pair of members is compared in the methods that have both. The methods disagree on it if two put it in opposite orders, each by more than any stated margin, and it's otherwise too close to tell if one is within that margin. Signs are counted likewise. A percentage is null where the mean size is within the margin. Agreement between methods doesn't show that they're right.", "quantities": [{"quantity": "the reaction's enthalpy at 298 K, in kJ/mol", "methods_and_checks": ["Single points, in Gaussian bases, on PBE0-D3(BJ) structures, with shared vibrational and spin–orbit terms. CCSD(T) is in a triple-zeta basis, with MP2's correction to quadruple zeta. A member may never have been made. The check that follows covers only the members that are marked as within it. On 25 measured binding enthalpies of neutral ligands (mostly CO on transition metals, and amines and ethers on group 13), ωB97M-V is off by a mean of 13 kJ/mol (12%), and misses the marks that were set beforehand."], "members": [{"member": "AlH3(PMe3) (Z = H)", "note": "It's within the check.", "ωB97M-V": 105.4, "PBE0-D3(BJ)": 122.3, "r²SCAN-D4": 121.5, "ωB97M(2)": 105.2, "CCSD(T)": 105.0}, {"member": "AlMe3(PMe3) (Z = Me)", "note": "It's within the check.", "ωB97M-V": 84.0, "PBE0-D3(BJ)": 97.4, "r²SCAN-D4": 93.9, "ωB97M(2)": 84.7, "CCSD(T)": 86.4}, {"member": "AlEt3(PMe3) (Z = Et)", "note": "It's within the check.", "ωB97M-V": 92.9, "PBE0-D3(BJ)": 105.3, "r²SCAN-D4": 100.1, "ωB97M(2)": 92.4, "CCSD(T)": 94.6}, {"member": "AlF3(PMe3) (Z = F)", "note": "It's within the check.", "ωB97M-V": 142.5, "PBE0-D3(BJ)": 156.4, "r²SCAN-D4": 154.0, "ωB97M(2)": 142.8, "CCSD(T)": 139.4}, {"member": "AlCl3(PMe3) (Z = Cl)", "note": "It's within the check.", "ωB97M-V": 147.6, "PBE0-D3(BJ)": 163.9, "r²SCAN-D4": 156.9, "ωB97M(2)": 148.5, "CCSD(T)": 145.6}, {"member": "AlBr3(PMe3) (Z = Br)", "note": "It's within the check.", "ωB97M-V": 149.0, "PBE0-D3(BJ)": 165.4, "r²SCAN-D4": 156.4, "ωB97M(2)": 150.1, "CCSD(T)": 150.0}], "agreement": {"margin": 4.0, "all methods": {"on_each_member's_sign": {"agree": 6, "disagree": 0}, "on_each_pair's_order": {"agree": 12, "disagree": 0, "too_close_to_tell": 3}}, "PBE0-D3(BJ) against ωB97M-V": {"on_each_member's_sign": {"agree": 6, "disagree": 0}, "on_each_pair's_order": {"agree": 14, "disagree": 0, "too_close_to_tell": 1}, "mean_difference": 14.9, "mean_absolute_difference_as_percent_of_the_mean_size": 12.4, "mean_absolute_difference_in_changes_between_members_as_percent_of_their_mean_size": 6.4}, "r²SCAN-D4 against ωB97M-V": {"on_each_member's_sign": {"agree": 6, "disagree": 0}, "on_each_pair's_order": {"agree": 12, "disagree": 0, "too_close_to_tell": 3}, "mean_difference": 10.2, "mean_absolute_difference_as_percent_of_the_mean_size": 8.5, "mean_absolute_difference_in_changes_between_members_as_percent_of_their_mean_size": 10.9}, "ωB97M(2) against ωB97M-V": {"on_each_member's_sign": {"agree": 6, "disagree": 0}, "on_each_pair's_order": {"agree": 14, "disagree": 0, "too_close_to_tell": 1}, "mean_difference": 0.383, "mean_absolute_difference_as_percent_of_the_mean_size": 0.5, "mean_absolute_difference_in_changes_between_members_as_percent_of_their_mean_size": 2.2}, "CCSD(T) against ωB97M-V": {"on_each_member's_sign": {"agree": 6, "disagree": 0}, "on_each_pair's_order": {"agree": 14, "disagree": 0, "too_close_to_tell": 1}, "mean_difference": -0.0667, "mean_absolute_difference_as_percent_of_the_mean_size": 1.5, "mean_absolute_difference_in_changes_between_members_as_percent_of_their_mean_size": 7.6}}}, {"quantity": "the length of the bond that breaks, in Å", "methods_and_checks": ["Relaxed in PBE0-D3(BJ), in the DFT code. On 33 measured gas-phase bond lengths, PBE0-D3(BJ) is off by a mean of 0.009 Å (0.5%), and passes the marks that were set beforehand."], "members": [{"member": "AlH3(PMe3) (Z = H)", "PBE0-D3(BJ)": 2.445}, {"member": "AlMe3(PMe3) (Z = Me)", "PBE0-D3(BJ)": 2.485}, {"member": "AlEt3(PMe3) (Z = Et)", "PBE0-D3(BJ)": 2.495}, {"member": "AlF3(PMe3) (Z = F)", "PBE0-D3(BJ)": 2.419}, {"member": "AlCl3(PMe3) (Z = Cl)", "PBE0-D3(BJ)": 2.398}, {"member": "AlBr3(PMe3) (Z = Br)", "PBE0-D3(BJ)": 2.395}]}]}